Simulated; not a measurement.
{"formula": "MnThI6", "space_group": "P-31m", "property": "magnetocrystalline anisotropy and orbital moments", "method": {"name": "r²SCAN with spin–orbit coupling, in the projected form, by second variation", "program": "dft", "known_error": "On insulators with first-row d³ or high-spin d⁵ ions in our tests, it missed the measured anisotropy by up to 0.35 meV per magnetic atom. On eight of those in the DFT code, second variation missed by up to 0.13 meV, which was half of that crystal's measured value, and gave the wrong sign for one with a tiny anisotropy. r²SCAN has no unique form for spins that can tilt. On 60 random magnets with small cells, in the DFT code but with older PAW data and coarser k-meshes, the spin–orbit part in its multicollinear form, which we trust less, differed from the projected form's by a median of 21%, and had the other sign for 6. In the projected form, second variation came within 10% of self-consistent runs for 56 of the 58 of those that had both."}, "notes": ["These values belong to the calculated collinear order, which may well not be the real one, and another order would have others.", "Spin–orbit coupling is added to the collinear state by second variation. In r²SCAN the spin moments within atomic spheres are Mn ±4.55 μB. This calculation leaves out the U, so its moments and gap differ from the ground state's. Without spin–orbit coupling, and on a rough k-mesh, the gap is about 2.2 eV.", "With so heavy an element, second variation can be a third off a self-consistent result.", "The anisotropy is for 0 K, and includes the dipolar energy. We haven't tested the orbital moments against measurements.", "The remaining notes are on the crystal's structure and ground state.", "In our tests on five chlorides and bromides, the gap in r²SCAN with a U was up to 1.5 eV too narrow.", "r²SCAN+U+rVV10 can choose the wrong magnetic order, or give one to a crystal that really has none."], "values": {"anisotropy_constant_MJ_per_m3": 0.012, "anisotropy_energy_meV_per_magnetic_atom": 0.026, "easy_axis": "[1 0 −3]", "hard_axis": "[120]", "direction_is_clear_of_the_known_error": false, "orbital_moments_μB": {"spins along [1 0 −3]": {"Mn": 0.03}, "spins along [301]": {"Mn": 0.029}}}, "structure": {"cell": {"a": 7.32, "c": 7.281}, "sites": [["Mn", "1a", 0, 0, 0], ["Th", "1b", 0, 0, 0.5], ["I", "6k", 0.3262, 0, 0.2352]], "relaxed_in": "r²SCAN+U+rVV10 (U = 1.7 eV on Mn)", "starting_structure": "a calculated one from the Alexandria database"}, "ground_state": {"method": "r²SCAN+U+rVV10", "program": "dft", "energy_above_hull_meV_per_atom": 42, "magnetic_order": "antiferromagnetic"}, "notes_on_the_results": {"notes": ["In the calculated order, spins are opposed in all of the Mn–Mn pairs at 7.28 Å and in 2/3 at 7.32 Å. The real crystal's pattern can be another.", "The easiest direction comes out as [1 0 −3]. Spins along [301] cost 0.0257 meV per magnetic atom more, and along [120], the hardest, 0.0271. The barrier between the first two is K = 0.0122 MJ/m³. K is less than semilocal functionals usually miss by in an insulator, so which direction is easier isn't settled. The order has less symmetry than the crystal, and this is for the domain whose spins are reversed by the shortest step along [110] and kept by that along a.", "In meV per magnetic atom, the energy along [301] less that along [1 0 −3] is made of +0.0328 from spin–orbit coupling in second variation and −0.0071 from the dipolar fields between the atoms (without a sample's shape). Half the change in each element's spin–orbit energy is Mn +0.0337, Th +0.0170, I −0.0048. That splits what two elements cause together equally between them, and would add up to the first part if second order were exact. Here the shares add up to +0.0459, which is far from it, so they are at best a rough guide to which element causes the anisotropy.", "Orbital moments are means over a site's atoms, projected on orthogonalised (Löwdin) atomic orbitals, in second variation, and positive where parallel to the atom's spin.", "The dipolar part is summed over the spin density of the run without spin–orbit coupling. It leaves out each atom's field on itself, taking an atom to be all the points that lie nearest to it. With touching spheres as the atoms, it would be −0.0073 meV per magnetic atom, in place of −0.0071.", "In its projected form, r²SCAN sees the spin density only along the direction that is being tested, so a tilt of the spins away from that direction has no exchange field.", "The finest k-mesh has 144 points, with a smearing of 0.05 eV. The directions are compared by their free energies at that smearing. The PAW data and the cutoff, of 528 eV, are the defaults of the DFT code.", "The remaining notes are on the crystal's structure and ground state.", "The spins lie 7.3 Å or more apart and hardly couple, so they would be paramagnetic at all but the lowest temperatures."]}, "run_times": {"this_property": ["r²SCAN single point (16 atoms, 18 k-points, spin-polarised): 15 s on 8 vCPUs (Intel Xeon).", "NumPy and SciPy, dipolar sum over the spin density: 11 s on 8 vCPUs (Intel Xeon).", "r²SCAN single point with force-theorem magnetic anisotropy, continued from the converged state, 2 runs (16 atoms, 18 k-points, spin-polarised): 49 s and 2.4 min (144-point k-mesh for the non-self-consistent bands) on 8 vCPUs (Intel Xeon).", "Together these used 29 vCPU-minutes."]}}